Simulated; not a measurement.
{"formula": "Mn2SiO4", "space_group": "Pnma", "property": "sound speeds, the Debye temperature, and rough estimates of the thermal conductivity", "method": {"name": "Christoffel's equation for sound, starting from the crystal as relaxed in vdW-DF-cx", "program": "VASP 6.6.1", "run_in": "vdW-DF-cx", "by_quantity": ["Debye temperature, longitudinal speed of sound, transverse speed of sound: vdW-DF-cx, from the elastic constants"], "in_general": "The elastic constants, from strained cells in the ground state's own method, give the speeds and the Debye temperature. Cahill's model gives the conductivity of a glass, and Slack's formula a rough one for the crystal, with no scattering calculated and the anharmonicity guessed from Poisson's ratio. In our test on 51 measured crystals, with r²SCAN's elastic constants, Slack's was typically off by a factor of 2.6, either way. The ground state's own program gives the stresses. Our own scripts fit the elastic constants to them, and apply the published formulas."}, "structure": {"cell": {"a": 10.473, "b": 6.24, "c": 4.897}, "sites": [["Mn", "4a", 0, 0, 0], ["Mn", "4c", 0.2172, 0.25, 0.4815], ["Si", "4c", 0.4027, 0.25, 0.9263], ["O", "4c", 0.0491, 0.25, 0.7124], ["O", "4c", 0.4059, 0.25, 0.2597], ["O", "8d", 0.1653, 0.5385, 0.2835]], "relaxed_in": "vdW-DF-cx", "starting_structure": "a measured one from the Crystallography Open Database"}, "values": {"longitudinal_sound_speed_of_a_polycrystal_in_km/s": 6.57, "shear_sound_speed_of_a_polycrystal_in_km/s": 3.23, "Debye_mean_of_the_sound_speeds_in_km/s": 3.61, "highest_sound_speed_in_any_direction_in_km/s": 7.52, "lowest_sound_speed_in_any_direction_in_km/s": 2.8, "acoustic_impedance_of_a_polycrystal_in_MRayl": 27.6, "Debye_temperature_from_the_elastic_constants_in_K": 477, "least_lattice_thermal_conductivity_at_300_K_by_Cahill's_model_in_W/(m_K)": 1.18, "lattice_thermal_conductivity_at_300_K_by_Slack's_formula_in_W/(m_K)": 1.8}, "notes_on_the_results": {"notes": ["Sound, from the elastic constants by VASP's vdW-DF-cx: in a polycrystal 6.57 km/s lengthwise and 3.23 in shear, from a bulk modulus of 123 GPa, a shear modulus of 43.9 GPa and a density of 4.19 g/cm³. Its acoustic impedance is 27.6 MRayl.", "The three waves' speeds in km/s are 5.97, 3.29 and 2.80 along a; 6.93, 3.14 and 2.80 along b; 7.52, 3.29 and 3.14 along c. Over all directions they range from 2.80 to 7.52.", "Debye temperature: 477 K, from a mean speed of 3.61 km/s, which is over the single crystal's directions and weights the slowest waves most.", "Cahill's model gives 1.18 W/(m K) at 300 K for the conductivity that its lattice would have as a glass, which is roughly the least that it could have.", "Slack's formula gives 1.8 W/(m K) at 300 K, for 28 atoms in the primitive cell and a Grüneisen parameter of 2.05, which is only guessed from Poisson's ratio, 0.34. No scattering of phonons was calculated."]}, "run_times": {"this_calculation": ["The learned potential PET-OMat, finite-difference Hessian to precondition DFT's relaxation, 7 runs (28 atoms): 11 to 13 s each on 4 vCPUs (Intel Xeon), summing to 87 s.", "VASP, vdW-DF-cx relaxation in a fixed cell for the elastic constants, 7 runs (28 atoms, 60 k-points, spin-polarised): from 9.3 min (2 steps) to 24 min (5 steps) on 32 vCPUs (AMD EPYC), summing to 1.9 h.", "Together these used 62 vCPU-hours."]}}